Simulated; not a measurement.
{"formula": "Ni4Cu2Si7", "space_group": "C2/m", "property": "optical response and colour of a metal", "method": {"name": "r²SCAN", "program": "dft", "known_error": "In our tests on 21 metals, its reflectance near 633 nm missed the measured one by 4 percentage points in the median, but by 19 to 28 in copper, TiN and AuAl₂, and in an earlier test by 38 in VN."}, "notes": ["The spectrum is that of independent particles, without local fields or spin–orbit coupling. The free electrons' damping isn't calculated, but taken as 0.1 eV. The transitions between bands are smeared by 0.1 eV, and their lifetimes, which would smooth peaks and dips, are left out.", "A reflectance is a flat surface's at normal incidence, and the colour is that of its mirror reflection in daylight. They and ε are means over polarisations. The film is free-standing and has that mean ε, and the sunlight is AM1.5G. The sphere is far smaller than the wavelength, and a value for a range is a mean over photon energy. The dip is the lowest clear local minimum from 390 to 750 nm, and its place is only rough.", "The lowest plasmon is taken as the first energy at which ε₁ rises through zero with an ε₂ under 2, or under 5 if that zero is sharp. The strongest peak of energy loss can lie far higher. Over 8 eV ε₁ often grazes zero, so the plasmon can be many eV wide, and another zero could have counted. Its energy hasn't been tested against measurement."], "values": {"unscreened_plasma_energy_of_free_electrons_eV": 4.2, "least_unscreened_plasma_energy_over_polarisations_eV": 2.46, "polarisation_of_plasmon_and_onset": "in the direction in which the crystal conducts best", "lowest_plasmon_eV": 19.18, "interband_onset_eV": null, "reflectance_percent": {"450 nm": 50, "550 nm": 50, "633 nm": 47, "650 nm": 47}, "permittivity_at_633_nm": {"ε1": 5.2, "ε2": 16}, "dip_in_reflectance": {"wavelength_nm": 620, "reflectance_percent": 46}, "interband_ε2": {"0.5 eV": 41, "0.75 eV": 32, "1 eV": 39, "1.25 eV": 32, "1.5 eV": 20, "2 eV": 16, "3 eV": 17, "5 eV": 9.6}, "colour_CIELAB": {"L*": 75, "a*": -2, "b*": -1, "C*": 3}, "sunlight_absorbed_by_an_opaque_piece_percent": 44, "daylight_through_a_10_nm_film_percent": 24, "width_of_hyperbolic_range_eV": 0.0, "absorption_of_a_small_sphere_in_water_um2_per_um3": {"400 to 700 nm": 13, "700 to 1350 nm": 5.7}, "mean_interband_ε2_from_800_to_2500_nm": 32}, "structure": {"cell": {"a": 12.389, "b": 3.728, "c": 7.892, "beta": 111.57}, "sites": [["Ni", "4i", 0.1597, 0, 0.5994], ["Ni", "4i", 0.4945, 0, 0.8369], ["Cu", "4i", 0.3067, 0, 0.9101], ["Si", "2a", 0, 0, 0], ["Si", "4i", 0.0044, 0, 0.3328], ["Si", "4i", 0.3358, 0, 0.2252], ["Si", "4i", 0.335, 0, 0.5702]], "relaxed_in": "r²SCAN", "starting_structure": "a guess, made by putting other elements into another crystal's structure, and relaxing or resizing it with learned potentials"}, "ground_state": {"method": "r²SCAN", "program": "dft", "energy_above_hull_meV_per_atom": 16, "magnetic_order": "none"}, "notes_on_the_results": {"notes": ["The free electrons' plasma energy is 4.20 eV (5.9 along b, 3.4 at 16° from c and 2.5 at 37° from a). The plasmon is given for light polarised in the direction in which the crystal conducts best. That polarisation's ε₁ first rises through zero at 1.57 eV, but with an ε₂ of 14 that is too damped to count as a plasmon. The lowest zero that is sharp, or has little loss, is the plasmon at 19.18 eV.", "Up to 8 eV, the mean ε₂ of the transitions between bands has local peaks of 40 at 1.0 eV and 20 at 2.3 eV. For light polarised in the direction in which the crystal conducts best, the ε₂ of the transitions between bands is already over 1 at 0.3 eV, the lowest energy that is looked at, so no onset is given. A clear window, in which it stays under 1 just above the plasmon, is looked for only where the plasmon lies under 5 eV.", "At 633 nm, by axis, ε is −0.31 + 13i at 29° from a, 6.4 + 19i at 50° from c and 9.5 + 15i along b. Depending on the polarisation, the reflectance runs from 44 to 48%, a contrast of 5 points by the unrounded values.", "The absorption of a small sphere of it in water has no strong, clear peak between 0.5 and 5 eV, but rises to 52 μm² per μm³ by 5 eV. The sphere's plasmon needs ε₁ near −3.5 and a small ε₂.", "From 0.34 eV to 1.96 eV, ε₁ is negative for one polarisation and positive for another, and that is the widest of several such stretches. But to count as hyperbolic it has to be larger in size than ε₂ in both, and no such range is 0.05 eV wide. Within that stretch it comes nearest at 0.76 eV, where ε is −49 + 29i along b and 31 + 33i perpendicular to the bc plane."]}, "run_times": {"this_property": ["r²SCAN single point with independent-particle optics (13 atoms, 441 k-points, 144 bands, k·p interpolation between the k-points): 73 s on 16 vCPUs (AMD EPYC)."]}}